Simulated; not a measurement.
{"formula": "HfNb3Fe8", "space_group": "P3m1", "property": "electric field gradients and quadrupole couplings", "method": {"name": "r²SCAN", "program": "dft", "known_error": "In our tests on 74 crystals, none a known magnet or with a U, 83 quadrupole couplings lay typically 10% from the measured ones, but small ones can be far off, and in four salts with nearly degenerate d orbitals Fe's Mössbauer splittings were mostly 1.6 to 3 times too large."}, "notes": ["The gradients are for atoms at rest. Vzz is the tensor's principal value of largest size. A coupling is the size of eQVzz/h, for the isotope's tabulated quadrupole moment Q (Stone, IAEA, INDC(NDS)-0833, 2021). A site's number counts its element's sites in the structure's order.", "Spin–orbit coupling is left out, which can move the gradients at and beside Hf. In our tests it moved some heavy elements' by next to nothing, and Bi's in Bi₂Se₃ by over half.", "The gradients are those of the magnetic state, whose order, uneven filling of the orbitals or slight distortion can give a site a gradient or an asymmetry that the structure's symmetry forbids. Where it makes a site's atoms differ, the largest is given. An NQR line leaves out the hyperfine field of that order, which would split it.", "The remaining notes are on the crystal's structure and ground state.", "r²SCAN puts the magnetic metals Cr, Fe and Co too low in energy beside many of their compounds, so one that has been made can seem unstable, most of all where that element is among its competing phases.", "A non-collinear magnetic order, of which none was calculated, may be lower.", "r²SCAN can give a metal moments that are too large, or that the real one lacks, and can choose the wrong order."], "caution": "Some of these results are doubtful; see the notes after them.", "values": {"sites": {"Hf": {"Vzz_1e21_V_per_m2": 2.36, "asymmetry": 0.0, "isotope": "177Hf", "quadrupole_coupling_size_MHz": 192, "highest_NQR_line_MHz": 41.2}, "Nb1": {"Vzz_1e21_V_per_m2": 2.49, "asymmetry": 0.0, "Vzz_axis": "along c (towards a neighbouring Hf)", "isotope": "93Nb", "quadrupole_coupling_size_MHz": 19.3, "highest_NQR_line_MHz": 3.21}, "Nb2": {"Vzz_1e21_V_per_m2": 1.99, "asymmetry": 0.0, "Vzz_axis": "along c (towards a neighbouring Nb)", "isotope": "93Nb", "quadrupole_coupling_size_MHz": 15.4, "highest_NQR_line_MHz": 2.57}, "Nb3": {"Vzz_1e21_V_per_m2": -0.51, "asymmetry": 0.0, "Vzz_axis": "along c (towards a neighbouring Nb)", "isotope": "93Nb", "quadrupole_coupling_size_MHz": 3.93, "highest_NQR_line_MHz": 0.655}, "Fe1": {"Vzz_1e21_V_per_m2": -5.39, "asymmetry": 0.0}, "Fe2": {"Vzz_1e21_V_per_m2": -6.36, "asymmetry": 0.0}, "Fe3": {"Vzz_1e21_V_per_m2": -4.49, "asymmetry": 0.56}, "Fe4": {"Vzz_1e21_V_per_m2": -4.27, "asymmetry": 0.3}}}, "structure": {"cell": {"a": 4.908, "c": 8.009}, "sites": [["Hf", "1a", 0, 0, 0], ["Nb", "1a", 0, 0, 0.3858], ["Nb", "1b", "1/3", "2/3", 0.4958], ["Nb", "1b", "1/3", "2/3", 0.8747], ["Fe", "1c", "2/3", "1/3", 0.4376], ["Fe", "1c", "2/3", "1/3", 0.9385], ["Fe", "3d", 0.4982, 0.5018, 0.1888], ["Fe", "3d", 0.8351, 0.1649, 0.6877]], "relaxed_in": "r²SCAN", "starting_structure": "a calculated one from the Alexandria database"}, "ground_state": {"method": "r²SCAN", "program": "dft", "energy_above_hull_meV_per_atom": 9, "magnetic_order": "ferrimagnetic"}, "notes_on_the_results": {"notes": ["By Löwdin's projections, Nb1's d orbitals hold 4.43 electrons, and dxy + dx²−y² − (dxz + dyz)/2 − dz² is +0.09, with z along the axis of Vzz; Nb2's d orbitals hold 4.44 electrons, and dxy + dx²−y² − (dxz + dyz)/2 − dz² is +0.09, with z along the axis of Vzz; Nb3's d orbitals hold 4.41 electrons, and dxy + dx²−y² − (dxz + dyz)/2 − dz² is 0.00, with z along the axis of Vzz. These counts move charge from anions to cations, so they compare only between sites with like neighbours, and to about 0.03 electron. A positive imbalance makes Vzz more positive, but uneven p orbitals, which aren't counted, often outweigh it.", "At Hf, Fe1, Fe2, Fe3 and Fe4, a coarser mesh of k-points may change the gradient by up to a quarter, or by 0.04 × 10²¹ V/m² where it is small."]}, "run_times": {"this_property": ["r²SCAN single point with electric field gradients, 2 runs (12 atoms, spin-polarised): 57 s (600 k-points) and 1.7 min (1,352 k-points) on 16 vCPUs (AMD EPYC).", "r²SCAN single point (12 atoms, 600 k-points, spin-polarised): 61 s on 16 vCPUs (AMD EPYC).", "Together these used 59 vCPU-minutes."]}}